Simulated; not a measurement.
{"formula": "Cd3Se2S", "space_group": "Cc", "property": "point defect", "of": {"defect": "In on Cd's site", "site": ["Cd", "4a", 0.0025, 0.2439, 0.5121]}, "method": {"name": "r²SCAN+rVV10 supercell at one k-point, searched from several starting structures in PBEsol, corrected for its size, and set against HSE06's band edges", "program": "VASP 6.6.1, with our DFT code for the band edges and the permittivity, and pydefect 0.10.1 for the correction", "known_error": "Twenty donors' levels were 0.15 eV from measured ones on average, but the seven deeper than 0.1 eV were 0.4 off and the worst 1.4; formation energies were 0.5 eV off for Schottky and Frenkel pairs, nearly all in halides, and a like calculation of neutral oxygen vacancies was 0.8 eV off."}, "notes": ["Only the nearest neighbours are listed, so longer bonds may be left out.", "The remaining notes are on the crystal's structure and ground state.", "The gap in r²SCAN+rVV10 is typically 20 to 30% too narrow, by our tests."], "caution": "Some of these results are doubtful; see the notes after them.", "structure": {"cell": {"a": 7.366, "b": 12.766, "c": 7.362, "beta": 109.42}, "sites": [["Cd", "4a", 0, 0.0779, 0], ["Cd", "4a", 0.0025, 0.2439, 0.5121], ["Cd", "4a", 0.0154, 0.4163, 0.0131], ["Se", "4a", 0.3802, 0.084, 0.1332], ["Se", "4a", 0.3814, 0.2524, 0.6327], ["S", "4a", 0.3809, 0.4185, 0.1338]], "relaxed_in": "r²SCAN+rVV10", "starting_structure": "a calculated one from the Alexandria database"}, "values": {"host_band_gap_eV": 1.69, "stable_charges": [1, 0], "transition_levels": [{"charges": "+1/0", "above_valence_band_eV": 1.67, "below_conduction_band_eV": 0.02, "kind": "shallow donor"}], "formation_energy_with_fermi_level_at_valence_band_top_eV": {"+1": -1.35, "0": 0.32}, "formation_energy_with_fermi_level_in_mid_gap_eV": -0.51, "growth_for_these_energies": {"favours_the_defect": "most", "chemical_potentials_from_elements_at_0_K_eV": {"In": 0.0, "Cd": -0.14}, "in_equilibrium_with": ["solid CdS from the Materials Project", "solid InSe from the Materials Project"]}}, "ground_state": {"method": "r²SCAN+rVV10", "program": "our DFT code", "energy_above_hull_meV_per_atom": 3, "magnetic_order": "none"}, "notes_on_the_results": {"notes": ["Charges from +1 to −1 were calculated, in a supercell of 48 atoms whose images lie 11.2 Å apart. There, at one mean-value k-point, away from Γ, VASP relaxed eleven defect structures with PBEsol, and then, with r²SCAN+rVV10, the best at each charge that the defect held. A relaxation stops, often at its first step in the second functional, once it is predicted to gain under 4 meV more in the first or 8 meV in the second, and that gain is counted. One that runs out of steps may have up to 50 meV left. The size correction (after Kumagai and Oba) uses a static permittivity of 9.6. Of three sites it is on the one that is lowest at a charge of +1, by 0.01 and 0.04 eV in PBEsol. Its other charges were started only there, and on another site its levels may differ.", "Aligned by the mean electrostatic potential, HSE06's valence-band top lies 0.29 eV below r²SCAN+rVV10's, and its conduction-band bottom 0.25 eV above r²SCAN+rVV10's, whose gap is 1.14 eV with the supercell's settings. Unless it is said below, a deep level stays put while those edges move, so its depth changes by that edge's shift.", "The level (+1/0) is shallow: no deeper state of its electron was found by a search that began in PBEsol, and a hydrogen-like model with a calculated band mass of 0.13 free-electron masses binds it by roughly 0.019 eV.", "At a charge of +1, it has 1 S at 2.49 Å and 3 Se at 2.58 Å, where Cd had 1 S at 2.54 Å and 3 Se at 2.64 Å.", "These energies put the crystal 3 meV per atom above its competing phases of other formulas, which is within the functional's error, so it is taken as level with them, which narrows the chemical potentials' range or fixes them.", "At a charge of −1 the extra electrons spread widely from each of the search's usual starting structures that settled in PBEsol, whose conduction band lies too low. So four distorted starting structures were relaxed again at a k-point where that band lies 0.69 eV higher. The lowest structure that kept those electrons localised was relaxed in r²SCAN+rVV10 at the usual k-point, and kept them there too.", "With the Fermi level at the valence-band top, the formation energy is 3.34 eV at a charge of −1. By these runs that charge is never stable, and in a larger cell the defect may not keep it.", "With the Fermi level less than 1.35 eV above the valence-band top its energy is below zero, so it would form until it had pushed the Fermi level back."]}, "run_times": {"this_property": ["Our DFT code, r²SCAN single point, 2 runs (12 atoms): 14 s (3×3×3 k-mesh) and 37 s (5×5×5 k-mesh) on 4 vCPUs (AMD EPYC).", "Our DFT code, r²SCAN single point with band energies (12 atoms, 3×3×3 k-mesh, bands at 78 k-points): 16 s on 16 vCPUs (AMD EPYC).", "Our DFT code, r²SCAN single point with band energies, 2 runs (12 atoms): 17 s (4×4×4 k-mesh, bands at 4 k-points) and 18 s (3×3×3 k-mesh, bands at 11 k-points) on 4 vCPUs (AMD EPYC).", "Our DFT code, HSE06 single point with band energies (12 atoms, 60 k-points, bands at 1 k-point): 3.4 min on 16 vCPUs (AMD EPYC).", "Our DFT code, r²SCAN DFPT Γ-point phonons, permittivity and Born charges with their ground state (12 atoms, 80 k-points, 6×6×6 k-mesh for the density and further k-points of its own for the field's response): 5.8 min on 16 vCPUs (AMD EPYC).", "pydefect, finite-size charge corrections, 11 runs: 1 to 3 s each on 4 vCPUs, summing to 22 s.", "Its runs, timed or not, include those on the perfect crystal, and any on an element, but not those behind its hull of competing phases."]}}